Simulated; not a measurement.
{"material": "amorphous As₁₀Se₉₀", "nominal_atomic_percent": {"As": 10.0, "Se": 90.0}, "how_its_cells_were_made": "A learned potential (a NEP) cooled 6 melts of about 100 atoms (starting temperature 1200 K) at 0.7 K/ps, under 0.3 GPa, and another, PET-MAD, annealed them. VASP, in r²SCAN+rVV10 without spin, then relaxed each glass's atoms and volume at 0 K. The melts were cooled under a load, which was chosen to bring six trial glasses near their measured densities. So fast a quench leaves more disorder than a real glass has, and the composition may really crystallise or unmix.", "cell": "Number 6 of 6. One cell's values scatter about the glass's.", "atoms_in_the_cell": {"As": 10, "Se": 90}, "structure": {"method": "A learned potential's quench, last relaxed in r²SCAN+rVV10 by our DFT code.", "cubic_cell_side_angstrom": 14.644, "positions_angstrom": {"As": [[3.9, 1.23, 7.49], [2.82, 11.88, 10.55], [2.64, 2.39, 1.39], [8.75, 4.71, 9.18], [10.17, 13.5, 1.64], [14.32, 9.52, 7.88], [6.31, 2.3, 9.56], [14.14, 8.78, 14.06], [5.51, 11.14, 14.49], [5.08, 4.22, 14.09]], "Se": [[2.02, 0.06, 1.73], [0.58, 6.66, 5.97], [13.7, 3.22, 5.32], [4.53, 4.84, 11.81], [6.4, 13.94, 1.53], [12.27, 7.82, 12.85], [5.79, 0.55, 3.46], [1.48, 3.72, 12.8], [2.99, 9.1, 1.1], [6.24, 9.89, 8.13], [4.15, 1.99, 14.19], [11.04, 6.49, 0.85], [2.82, 5.76, 1.18], [12.95, 13.92, 11.19], [8.35, 7.6, 2.98], [10.09, 9.14, 3.53], [5.45, 9.94, 3.82], [6.32, 4.07, 6.44], [6.21, 7.85, 14.24], [5.27, 9.45, 12.81], [12.04, 4.77, 14.38], [5.65, 13.55, 5.07], [6.8, 8.18, 4.62], [12.76, 0.72, 2.71], [7.85, 10.88, 6.71], [0.59, 2.64, 0.06], [11.07, 5.09, 6.37], [14.18, 10.07, 2.86], [3.19, 11.35, 0.52], [8.83, 8.51, 11.59], [14.5, 10.82, 12.86], [5.35, 13.13, 13.09], [12.29, 6.54, 3.04], [11.89, 11.3, 6.04], [9.57, 12.77, 3.82], [8.21, 10.67, 10.89], [0.59, 10.91, 4.73], [4.54, 2.74, 5.68], [9.41, 13.66, 12.6], [4.48, 5.85, 2.96], [7.39, 3.59, 14.0], [0.29, 5.66, 12.3], [6.77, 6.12, 9.16], [0.7, 2.15, 8.35], [6.51, 1.4, 11.82], [8.11, 3.45, 4.98], [14.56, 13.27, 9.61], [14.54, 12.16, 1.69], [8.38, 0.33, 0.9], [7.72, 4.71, 1.45], [4.0, 9.98, 7.42], [13.36, 1.78, 7.15], [9.6, 6.41, 7.69], [10.14, 12.03, 11.07], [6.29, 6.42, 11.43], [11.11, 2.36, 2.5], [1.98, 14.13, 10.39], [3.13, 12.03, 8.14], [12.3, 8.73, 10.68], [9.71, 5.2, 11.36], [3.33, 9.01, 3.46], [8.7, 12.75, 7.9], [5.85, 3.97, 2.71], [13.86, 4.95, 2.66], [2.14, 14.39, 4.1], [3.53, 12.56, 4.45], [8.53, 8.35, 13.92], [3.96, 2.81, 9.36], [5.94, 0.28, 8.29], [10.84, 9.98, 1.49], [12.76, 2.96, 11.35], [12.31, 10.81, 8.3], [13.28, 7.58, 6.86], [9.95, 3.04, 6.37], [8.86, 1.03, 11.49], [9.23, 11.49, 0.68], [11.82, 4.78, 10.31], [8.38, 0.02, 6.51], [14.63, 1.91, 3.61], [10.81, 2.8, 0.22], [0.9, 6.64, 2.15], [13.71, 12.61, 5.44], [13.23, 12.05, 14.44], [11.84, 1.05, 10.17], [5.17, 12.32, 10.91], [1.4, 7.63, 13.02], [14.61, 8.69, 10.11], [10.31, 14.58, 5.14], [0.54, 4.39, 9.07], [1.86, 5.81, 7.77]]}}, "density": {"method": "The volume that VASP's r²SCAN+rVV10 gave after the learned potential's quench.", "known_error": "It was about 4% under the measured density in 32 chalcogenide glasses and films.", "g_per_cm3": 4.15}, "thermal_conductivity": {"method": "Calculated by the harmonic theory of Allen and Feldman, in r²SCAN+rVV10 without spin, by our plane-wave PAW DFT code. That relaxed the cell's atoms again at its volume, to 0.003 eV/Å, and found its force constants by perturbation theory, at 300 eV and Γ. They were interpolated to 4×4×4 wavevectors, with the long-ranged forces of the Born charges. A mode's diffusivity sums its couplings to the others by the heat flux, and we gave that sum's delta function a Gaussian's standard deviation of 0.34 meV, which is four spacings of the lower half of the modes. The modes have Bose–Einstein statistics, and the structure is frozen at every temperature. Anharmonicity, the long free paths of sound waves, any electrons' heat and a film's interfaces are left out.", "known_error": "It usually reads low, and it failed its check on changes. For about 35 chalcogenide glasses and films at room temperature, it gave a median of about 0.75 of the measured value, and 0.6 to 1.15 for eight in ten. Most bulk selenides read about 0.7, as did Ge₂Sb₂Te₅, the best-measured film, while one laboratory's films and two Te-rich glasses mostly read high. It followed the changes among bulk Ge–Ga–Se glasses, but among like tellurides it did worse than assuming none. Other temperatures are unchecked, and many such glasses soften or crystallise below 600 K.", "at_300_k_w_per_m_k": 0.122, "along_x_y_and_z_at_300_k_w_per_m_k": [0.124, 0.116, 0.126], "by_temperature_w_per_m_k": {"100 K": 0.113, "150 K": 0.118, "200 K": 0.12, "250 K": 0.121, "300 K": 0.122, "400 K": 0.123, "500 K": 0.123, "600 K": 0.123}}, "dielectric_response": {"method": "Perturbation theory in r²SCAN+rVV10 by our DFT code, on one shifted k-point, with the ions' part from the harmonic modes at Γ. One soft mode can dominate that part in a cell.", "known_error": "These weren't checked against measurements, and defect levels in a quenched cell's gap can inflate them. In 99 chalcogenide cells the electronic constant was a median 6% above that of a method in VASP, and the static one 9%.", "electronic_dielectric_constant": 7.14, "static_dielectric_constant": 8.4, "mean_born_charges_e": {"As": 1.4, "Se": -0.16}}, "run_times": ["r²SCAN+rVV10 relaxation, perturbation theory with a field and Allen–Feldman sums in our DFT code (100 atoms): 1,262 s on 16 vCPUs (AMD EPYC)."]}